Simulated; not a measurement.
{"formula": "La2GeSb4", "space_group": "P-4m2", "property": "relaxed structure and formation energy", "method": {"name": "r²SCAN+rVV10", "program": "dft"}, "notes": ["DFT took every step of the relaxation. No distortion of lower symmetry was looked for, except any that an order of spins or orbitals brings, so the crystal may be unstable against one.", "The values with spin–orbit coupling rest on a further run, with no atom moved. All the others leave it out.", "The hull is built from a list of measured and predicted phases of these elements, in the same method. Most of those were relaxed by a learned potential and then loosely by DFT, which in a few left the potential's cell as it was.", "The states at the Fermi level are averaged over about 0.1 eV.", "A label such as Sb1 counts that element's sites, in the structure's order.", "The formation energy is relative to double hcp La, diamond Ge and rhombohedral Sb.", "Our list of phases has no other structure of this formula, so none was compared."], "caution": "Some of these results are doubtful; see the notes after them.", "structure": {"cell": {"a": 4.376, "c": 11.023}, "sites": [["La", "2g", 0, 0.5, 0.2704], ["Ge", "1a", 0, 0, 0], ["Sb", "1c", 0.5, 0.5, 0.5], ["Sb", "1d", 0, 0, 0.5], ["Sb", "2g", 0, 0.5, 0.8341]], "relaxed_in": "r²SCAN+rVV10", "before_relaxation": {"source": "a calculated one from the Alexandria database", "space_group": "P-4m2", "cell": {"a": 4.411, "c": 11.067}, "sites": [["La", "2g", 0, 0.5, 0.2699], ["Ge", "1a", 0, 0, 0], ["Sb", "1c", 0.5, 0.5, 0.5], ["Sb", "1d", 0, 0, 0.5], ["Sb", "2g", 0, 0.5, 0.8304]]}}, "values": {"formation_energy_eV_per_atom": -0.775, "energy_above_hull_meV_per_atom": 119, "cohesive_energy_eV_per_atom": 4.16, "band_gap_eV": 0.0, "states_at_fermi_level_per_eV_per_atom": 0.34, "unenhanced_sommerfeld_coefficient_mJ_per_K2_per_mol_of_atoms": 0.79, "density_g_per_cm3": 6.59, "volume_Å3_per_atom": 30.15, "magnetic_order": "none", "formation_energy_with_spin_orbit_eV_per_atom": -0.778, "band_gap_with_spin_orbit_eV": 0.0, "states_at_fermi_level_with_spin_orbit_per_eV_per_atom": 0.33, "dimensions_of_bonding": 3, "is_polar": false, "nearest_neighbours_Å": {"Ge–Sb": 2.85, "Sb–Sb": 3.09, "La–Sb": 3.3}, "neighbours": {"La": "8 Sb (4 at 3.30 and 4 at 3.35 Å) and 2 Ge at 3.70 Å", "Ge": "4 Sb at 2.85 Å and 4 La at 3.70 Å", "Sb1": "4 Sb at 3.09 Å and 4 La at 3.35 Å", "Sb2": "4 Sb at 3.09 Å and 4 La at 3.35 Å", "Sb3": "2 Ge at 2.85 Å (100° apart) and 4 La at 3.30 Å"}, "lowest_mixture_of_other_formulas": [{"formula": "LaSb2", "space_group": "Cmce", "share_of_atoms": 0.857, "formation_energy_eV_per_atom": -1.043, "structure_is_from": "the Materials Project"}, {"formula": "Ge", "share_of_atoms": 0.143}], "energy_above_that_mixture_meV_per_atom": 119}, "notes_on_the_results": {"notes": ["Started from a learned potential's guess instead, DFT relaxes the crystal into another form, which isn't clearly lower.", "No lower state came from starting with parallel or opposed spins."], "on_the_method": {"known_error": "On compounds with a large volume per atom in our tests, it missed measured formation enthalpies by 0.06 eV per atom and volumes by 1.7% on average. Its competing phases and elements may have used any of our builds. Put on one zero, their energies agreed within 0.13 meV per atom in nine of ten, but about one magnetic run in fifty ended in another state."}}, "run_times": {"relaxation_and_ground_state": ["The learned potential PET-MAD, first guess at the structure, which DFT may not use (7 atoms): 15 s on 4 vCPUs (Intel Xeon).", "r²SCAN+rVV10 single point, 12 runs: from 15 s (7 atoms, 192 k-points, light settings) to 37 s (14 atoms, 72 k-points, spin-polarised, light settings) on 4 vCPUs (Intel Xeon), summing to 5.2 min.", "r²SCAN+rVV10 single point, 2 runs (14 atoms, 72 k-points, spin-polarised, light settings): 12 to 15 s each on 16 vCPUs (Intel Xeon).", "r²SCAN+rVV10 relaxation, 4 runs (7 atoms): from 15 s (384 k-points, 4 steps) to 29 s (192 k-points, 8 steps) on 16 vCPUs (Intel Xeon), summing to 82 s.", "r²SCAN+rVV10 relaxation (7 atoms, 72 k-points, 4 steps): 19 s on 4 vCPUs (Intel Xeon).", "r²SCAN+rVV10 single point with band energies (7 atoms, 256 k-points, bands at 121 k-points): 17 s on 16 vCPUs (Intel Xeon).", "r²SCAN+rVV10 single point with density of states (7 atoms, 147 k-points, 1,176-point k-mesh for the density of states): 11 s on 16 vCPUs (Intel Xeon).", "r²SCAN+rVV10+SOC single point with density of states (7 atoms, 147 k-points, 1,176-point k-mesh for the density of states): 39 s on 16 vCPUs (Intel Xeon).", "Together these used 70 vCPU-minutes."]}}